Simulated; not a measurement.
{"formula": "La8CoNiRu2", "space_group": "P2/m", "property": "magnetic ground state among collinear orders", "method": {"name": "r²SCAN", "program": "dft", "known_error": "On metals of V to Ni other than oxides and halides in our tests, it told rightly whether a magnet has a net moment or is an antiferromagnet in 82 of 96, made strong magnets' net moments 14% too large on average, and gave moments to 13 of 22 that have no magnetic order. Its competing phases and elements may have used any of our builds. Put on one zero, their energies agreed within 0.13 meV per atom in nine of ten, but about one magnetic run in fifty ended in another state."}, "notes": ["r²SCAN puts the magnetic metals Cr, Fe and Co too low in energy beside many of their compounds, so one that has been made can seem unstable, most of all where that element is among its competing phases."], "values": {"magnetic_order": "none", "kind_of_order_is_decided_in_this_method": true, "net_moment_μB_per_formula_unit": 0.0}, "structure": {"cell": {"a": 6.702, "b": 8.438, "c": 6.7, "beta": 92.33}, "sites": [["La", "2m", 0.2864, 0, 0.677], ["La", "2n", 0.2915, 0.5, 0.6729], ["La", "4o", 0.215, 0.2435, 0.1684], ["Co", "1a", 0, 0, 0], ["Ni", "1b", 0, 0.5, 0], ["Ru", "2l", 0.5, 0.2501, 0.5]], "relaxed_in": "r²SCAN", "starting_structure": "a calculated one from the Alexandria database"}, "ground_state": {"method": "r²SCAN", "program": "dft", "energy_above_hull_meV_per_atom": 60}, "notes_on_the_results": {"notes": ["No lower state came from starting with parallel or opposed spins."]}}